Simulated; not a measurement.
{"formula": "Pb4SnPoS4", "space_group": "R3m", "property": "Mössbauer parameters", "of": {"nucleus": "119Sn"}, "method": {"name": "r²SCAN+rVV10", "program": "dft", "known_error": "In our tests its isomer shifts missed 27 measured ones by 0.12 mm/s on average, and its splittings were typically a quarter off, and too large for tin(II)."}, "notes": ["The parameters are for atoms at rest. Velocities are for the γ ray of 23.87 keV. The splitting has the sign of eQVzz, for the excited level's tabulated quadrupole moment Q of −132 mb (Stone, IAEA, INDC(NDS)-0833, 2021).", "The isomer shift is against CaSnO₃ or SnO₂, from the density at the nucleus by a straight line that is fitted to the measured shifts of 27 sites. How well it ranks similar crystals hasn't been tested.", "Spin–orbit coupling is left out, which can move the gradients at and beside Pb, Sn and Po. In our tests it moved some heavy elements' by next to nothing, and Bi's in Bi₂Se₃ by over half.", "The remaining notes are on the crystal's structure and ground state.", "Nearly all the compounds of Po from which the hull is built are copies of like elements' compounds, so a missing competing phase is likelier than usual.", "Without spin–orbit coupling, the gap in r²SCAN+rVV10 of a compound of Pb, Bi or Po can be far wider than the real one, as it is in PbTe and Bi₂Te₃.", "With spin–orbit coupling a gap in r²SCAN+rVV10 is usually too narrow, so it needn't be nearer the real one than the gap without."], "structure": {"cell": {"a": 4.279, "c": 52.235}, "sites": [["Pb", "3a", 0, 0, 0], ["Pb", "3a", 0, 0, 0.1921], ["Pb", "3a", 0, 0, 0.3972], ["Pb", "3a", 0, 0, 0.7947], ["Sn", "3a", 0, 0, 0.5871], ["Po", "3a", 0, 0, 0.2921], ["S", "3a", 0, 0, 0.0956], ["S", "3a", 0, 0, 0.4932], ["S", "3a", 0, 0, 0.698], ["S", "3a", 0, 0, 0.8907]], "relaxed_in": "r²SCAN+rVV10", "starting_structure": "a guess, made by putting other elements into another crystal's structure, with its cell estimated from like compounds, by learned potentials and a fit to DFT's volumes"}, "values": {"sites": {"Sn": {"isomer_shift_mm_per_s": 3.65, "quadrupole_splitting_mm_per_s": 0.07, "Vzz_1e21_V_per_m2": -0.88, "asymmetry": 0, "Vzz_axis": "along c"}}}, "ground_state": {"method": "r²SCAN+rVV10", "program": "dft", "energy_above_hull_meV_per_atom": 37, "magnetic_order": "none"}, "notes_on_the_results": {"notes": ["By Löwdin's projections, Sn's valence shell holds 1.88 s and 1.81 p electrons, of which the p orbital along the axis of Vzz holds 0.62 electrons, and the two across it 0.60 each on average. These counts move charge from anions to cations, so they compare only between sites with like neighbours, and to about 0.03 electron. In our tests an imbalance of under 0.2 electron followed the gradient poorly. In a few test crystals an s electron was worth about +3.6 mm/s of shift, and a p electron −0.4."]}, "run_times": {"this_property": ["r²SCAN+rVV10 single point with electric field gradients (10 atoms, 169 k-points): 18 s on 4 vCPUs (AMD EPYC).", "r²SCAN+rVV10 single point (10 atoms, 169 k-points): 21 s on 4 vCPUs (AMD EPYC).", "Together these used 2.6 vCPU-minutes."]}}